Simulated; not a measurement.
{"material": "amorphous Ga₀.₇Mg₀.₃O₁.₁₆N₀.₁₃ on Si", "family": "amorphous insulators on silicon, germanium and other cubic channels", "design": {"channel": "Si", "host": "Ga", "guest": "Mg", "share": 0.3, "nitrogen": 0.1}, "what": "one periodic stack of amorphous Ga₀.₇Mg₀.₃O₁.₁₆N₀.₁₃ and Si(001), with two interfaces", "formula": "Ga44Mg19N10O86Si88", "method": "A stack is periodic, with two abrupt interfaces on Si(001), and has no native oxide, interlayer, hydrogen or fixed charge. The insulator has just enough extra anions to take the electrons of the faces' cut bonds. The insulator was melted and quenched between the faces by the learned potential PET-MAD, with every mass set to 25 u, under restraints that keep the channel whole, its back bonds free of anions, the anions apart and the film unpolarised. Then r²SCAN relaxed it for up to about eight steps at one k-point, with the channel's inner planes held, and lined up the two sides by the potentials at their atoms. The insulator's edges are medians over 6 cells of the glass alone, which PET-MAD quenched and r²SCAN relaxed. They are from PBE0 with 1/ε∞ of exact exchange, in one snapshot of PET-MAD's zero-point and 300 K vibrations. The channel's edges are HSE06's at r²SCAN's lattice, with the valence edge raised as spin–orbit coupling raises r²SCAN's. The code is our DFT code, but for the channel's lattice and spin–orbit shift and the glass's ε∞, which are VASP's.", "check_against_measurements": {"summary": "This method failed its check, against internal photoemission from one group on 12 channels and photoemission from seven groups on silicon. Between channels, a change in the insulator's conduction edge over the channel's valence edge was 0.68 eV off (root mean square), where 0.5 was allowed and predicting no change gives 0.70. A change of insulator was 0.69 eV off for electrons, against 0.64, and 0.87 for holes, against 0.92. Without silica, both were about twice as far off as predicting no change. Against internal photoemission, the conduction edges of insulators other than silica lay 0.5 eV too low on silicon, on average, and 0.5 eV too high on germanium. Barriers for holes were 0.7 eV too high on average, and Al₂O₃'s and HfO₂'s on silicon 0.9 to 2.3 eV too high. Nine of the alloy channels weren't compared, SiGe among them. The channel's gap, which the barrier for electrons subtracts, is unchecked, as are the density, the permittivity and the bonds.", "properties": {}}, "caveats": ["The potential feels no long-range field, and it sets where the ions near the interface end up, and so the interface's dipole. Melting eight pairs again in r²SCAN moved their mean barriers by up to 0.7 eV, and the standard errors leave that out.", "A stack has a gap if r²SCAN gives it over 0.3 eV at its one k-point. The others are averaged in, and the mean is unsound if they are the majority.", "By our own rule, a cell is partly crystallised if its cations' strongest Bragg peak is over half a perfect crystal's. Glassy ones have 0.15 to 0.4 of it, and some lie between.", "The hybrid's gaps of these glasses can miss those of real films by about 2 eV either way. Silica's is 9.9 eV against a measured 8.9 (Afanas'ev and Stesmans, 2000)."], "this_stack": {"electron_barrier_ev": -0.526, "hole_barrier_ev": 3.983, "r2scan_gap_at_one_k_point_ev": 0.191}, "mean_of_all_stacks": {"electron_barrier_ev": -0.106, "hole_barrier_ev": 3.561, "percent_with_a_gap": 50.0}, "partly_crystallised": false, "strongest_bragg_peak_of_the_cations": 0.165, "mean_atom_of_the_channel_faces": {"bonds_to_insulator_anions": 2.062, "bonds_to_insulator_cations": 0.062, "bonds_along_the_face": 0.0, "share_with_under_four_bonds": 0.0}, "largest_force_left_ev_angstrom": 0.066, "quench_ps": 15.3, "structure_from_learned_potential": {"lattice_angstrom": [[10.88, 0.0, 0.0], [0.0, 10.88, 0.0], [0.0, 0.0, 32.814]], "sites_fractional": [["Si", 0.0226, 0.002, 0.4188], ["Si", 0.2242, 0.2315, 0.415], ["Si", 0.0225, 0.5191, 0.4179], ["Si", 0.2334, 0.7251, 0.4153], ["Si", 0.5139, 0.033, 0.4163], ["Si", 0.729, 0.2278, 0.4121], ["Si", 0.5202, 0.4984, 0.4101], ["Si", 0.7777, 0.7914, 0.4182], ["Si", 0.1185, 0.3746, 0.3739], ["Si", 0.376, 0.1353, 0.3733], ["Si", 0.1289, 0.871, 0.3737], ["Si", 0.3757, 0.618, 0.3738], ["Si", 0.631, 0.3683, 0.3683], ["Si", 0.883, 0.1195, 0.3763], ["Si", 0.6221, 0.8803, 0.3771], ["Si", 0.8754, 0.6321, 0.3782], ["Si", 0.9962, 0.2487, 0.3323], ["Si", 0.2528, 0.0007, 0.3328], ["Si", 0.0, 0.749, 0.3327], ["Si", 0.2486, 0.4968, 0.3321], ["Si", 0.4992, 0.2509, 0.3296], ["Si", 0.7515, 0.9997, 0.3334], ["Si", 0.5, 0.7509, 0.3338], ["Si", 0.7563, 0.505, 0.3327], ["Si", 0.125, 0.125, 0.2901], ["Si", 0.375, 0.375, 0.2901], ["Si", 0.125, 0.625, 0.2901], ["Si", 0.375, 0.875, 0.2901], ["Si", 0.625, 0.125, 0.2901], ["Si", 0.875, 0.375, 0.2901], ["Si", 0.625, 0.625, 0.2901], ["Si", 0.875, 0.875, 0.2901], ["Si", 0.0, 0.0, 0.2487], ["Si", 0.25, 0.25, 0.2487], ["Si", 0.0, 0.5, 0.2487], ["Si", 0.25, 0.75, 0.2487], ["Si", 0.5, 0.0, 0.2487], ["Si", 0.75, 0.25, 0.2487], ["Si", 0.5, 0.5, 0.2487], ["Si", 0.75, 0.75, 0.2487], ["Si", 0.125, 0.375, 0.2072], ["Si", 0.375, 0.125, 0.2072], ["Si", 0.125, 0.875, 0.2072], ["Si", 0.375, 0.625, 0.2072], ["Si", 0.625, 0.375, 0.2072], ["Si", 0.875, 0.125, 0.2072], ["Si", 0.625, 0.875, 0.2072], ["Si", 0.875, 0.625, 0.2072], ["Si", 0.0, 0.25, 0.1658], ["Si", 0.25, 0.0, 0.1658], ["Si", 0.0, 0.75, 0.1658], ["Si", 0.25, 0.5, 0.1658], ["Si", 0.5, 0.25, 0.1658], ["Si", 0.75, 0.0, 0.1658], ["Si", 0.5, 0.75, 0.1658], ["Si", 0.75, 0.5, 0.1658], ["Si", 0.125, 0.125, 0.1243], ["Si", 0.375, 0.375, 0.1243], ["Si", 0.125, 0.625, 0.1243], ["Si", 0.375, 0.875, 0.1243], ["Si", 0.625, 0.125, 0.1243], ["Si", 0.875, 0.375, 0.1243], ["Si", 0.625, 0.625, 0.1243], ["Si", 0.875, 0.875, 0.1243], ["Si", 0.9928, 0.004, 0.0827], ["Si", 0.2596, 0.2442, 0.0814], ["Si", 0.0033, 0.4953, 0.0823], ["Si", 0.2529, 0.751, 0.0819], ["Si", 0.4956, 0.9988, 0.082], ["Si", 0.7486, 0.2523, 0.0811], ["Si", 0.4978, 0.5002, 0.082], ["Si", 0.7565, 0.7463, 0.0821], ["Si", 0.1406, 0.3771, 0.0419], ["Si", 0.3704, 0.1117, 0.0351], ["Si", 0.1137, 0.8715, 0.0437], ["Si", 0.3833, 0.6304, 0.0386], ["Si", 0.6121, 0.3688, 0.0396], ["Si", 0.8775, 0.1329, 0.0379], ["Si", 0.6294, 0.8772, 0.0436], ["Si", 0.8735, 0.6105, 0.039], ["Si", 0.0321, 0.2453, 0.9995], ["Si", 0.2054, 0.0082, 0.9978], ["Si", 0.0205, 0.72, 0.0013], ["Si", 0.2406, 0.523, 0.9977], ["Si", 0.5069, 0.2278, 0.9924], ["Si", 0.7222, 0.0252, 0.0009], ["Si", 0.5406, 0.7307, 0.9994], ["Si", 0.7281, 0.5009, 0.9974], ["Mg", 0.1367, 0.7906, 0.9226], ["O", 0.9379, 0.1845, 0.5918], ["Ga", 0.923, 0.3922, 0.9175], ["O", 0.6896, 0.847, 0.7056], ["O", 0.3388, 0.9244, 0.8107], ["Mg", 0.2128, 0.1062, 0.572], ["O", 0.2819, 0.1106, 0.6302], ["O", 0.0524, 0.9681, 0.4689], ["O", 0.5078, 0.7943, 0.9563], ["Ga", 0.6184, 0.8815, 0.7576], ["O", 0.7079, 0.3204, 0.7337], ["Ga", 0.7044, 0.1433, 0.7375], ["Ga", 0.1476, 0.2921, 0.8465], ["O", 0.7644, 0.529, 0.5046], ["Ga", 0.6027, 0.7879, 0.9109], ["Ga", 0.7539, 0.5202, 0.6208], ["O", 0.598, 0.5234, 0.5965], ["Ga", 0.6353, 0.3745, 0.7851], ["Mg", 0.7782, 0.6337, 0.7868], ["O", 0.1757, 0.7468, 0.7756], ["Ga", 0.6467, 0.1061, 0.8285], ["O", 0.9847, 0.9966, 0.9174], ["Ga", 0.1285, 0.8753, 0.643], ["O", 0.8823, 0.5204, 0.5861], ["Ga", 0.9099, 0.8941, 0.4897], ["O", 0.7291, 0.2441, 0.8072], ["O", 0.9835, 0.7669, 0.9565], ["O", 0.9724, 0.7702, 0.5228], ["O", 0.7241, 0.7469, 0.5561], ["Ga", 0.0784, 0.3844, 0.6906], ["N", 0.4386, 0.863, 0.7398], ["O", 0.9617, 0.7943, 0.8377], ["O", 0.2463, 0.2899, 0.4616], ["Ga", 0.0773, 0.8083, 0.564], ["N", 0.5928, 0.0514, 0.7729], ["O", 0.7643, 0.6597, 0.6518], ["N", 0.9854, 0.476, 0.7265], ["O", 0.0991, 0.5117, 0.5614], ["Mg", 0.8841, 0.7849, 0.6581], ["O", 0.2853, 0.8125, 0.6479], ["O", 0.5553, 0.2131, 0.612], ["O", 0.325, 0.5495, 0.6084], ["Mg", 0.3607, 0.4436, 0.8192], ["O", 0.9927, 0.461, 0.4629], ["O", 0.7176, 0.8017, 0.7955], ["O", 0.1141, 0.6444, 0.8893], ["O", 0.6161, 0.6042, 0.4253], ["Ga", 0.8445, 0.3878, 0.4906], ["Mg", 0.9414, 0.0372, 0.6208], ["O", 0.4762, 0.422, 0.4495], ["N", 0.8171, 0.0457, 0.8407], ["O", 0.2076, 0.9299, 0.9556], ["Ga", 0.3875, 0.351, 0.4883], ["O", 0.2796, 0.7793, 0.4593], ["O", 0.6893, 0.5086, 0.814], ["O", 0.4735, 0.8266, 0.8743], ["O", 0.471, 0.2329, 0.6879], ["O", 0.4775, 0.7387, 0.5972], ["Ga", 0.4494, 0.6672, 0.8568], ["O", 0.7671, 0.4289, 0.9558], ["O", 0.7324, 0.2657, 0.5372], ["Ga", 0.9845, 0.9622, 0.7274], ["Mg", 0.0168, 0.3418, 0.5809], ["O", 0.3557, 0.537, 0.8761], ["O", 0.3009, 0.4766, 0.515], ["Ga", 0.1432, 0.1672, 0.7632], ["O", 0.2889, 0.0246, 0.5254], ["Mg", 0.3281, 0.6634, 0.5039], ["Ga", 0.3669, 0.9558, 0.8662], ["O", 0.7529, 0.8202, 0.8894], ["Mg", 0.7172, 0.9225, 0.5642], ["Ga", 0.5824, 0.666, 0.5608], ["N", 0.0365, 0.7406, 0.6186], ["O", 0.6358, 0.1431, 0.9847], ["O", 0.1498, 0.1031, 0.4231], ["O", 0.9565, 0.5763, 0.8005], ["O", 0.8824, 0.8991, 0.4304], ["N", 0.4799, 0.2816, 0.9449], ["Ga", 0.8107, 0.8716, 0.8387], ["Mg", 0.3806, 0.2874, 0.7346], ["O", 0.7924, 0.9297, 0.6246], ["O", 0.2891, 0.4884, 0.9513], ["O", 0.4364, 0.002, 0.4585], ["Mg", 0.6753, 0.2828, 0.9297], ["Ga", 0.4464, 0.0576, 0.5122], ["O", 0.1244, 0.132, 0.9844], ["O", 0.747, 0.9477, 0.9612], ["Ga", 0.6737, 0.9656, 0.6633], ["O", 0.196, 0.8925, 0.8742], ["Mg", 0.1281, 0.8774, 0.8167], ["Ga", 0.6981, 0.5028, 0.8699], ["Ga", 0.4192, 0.2097, 0.8948], ["O", 0.4632, 0.2331, 0.5194], ["O", 0.7864, 0.2993, 0.4495], ["N", 0.0532, 0.0052, 0.6734], ["Ga", 0.1535, 0.0327, 0.9074], ["O", 0.0783, 0.4012, 0.8859], ["Ga", 0.0341, 0.5709, 0.6104], ["Ga", 0.8144, 0.4451, 0.7123], ["Mg", 0.4664, 0.4577, 0.9191], ["O", 0.7593, 0.4028, 0.6602], ["N", 0.0261, 0.2552, 0.797], ["O", 0.7104, 0.1179, 0.6819], ["Ga", 0.3404, 0.7668, 0.7772], ["O", 0.4719, 0.37, 0.778], ["O", 0.0671, 0.4223, 0.6373], ["O", 0.1942, 0.2877, 0.5627], ["Ga", 0.5929, 0.2039, 0.5578], ["Mg", 0.1206, 0.3775, 0.4999], ["Ga", 0.4141, 0.0203, 0.7702], ["Ga", 0.48, 0.5865, 0.6325], ["Ga", 0.8863, 0.154, 0.7994], ["Ga", 0.9805, 0.629, 0.8554], ["O", 0.3207, 0.0745, 0.9039], ["Ga", 0.4295, 0.8227, 0.6827], ["O", 0.6324, 0.6153, 0.9854], ["O", 0.0883, 0.0041, 0.77], ["O", 0.1876, 0.4253, 0.8045], ["N", 0.4898, 0.6563, 0.683], ["O", 0.8445, 0.0031, 0.5281], ["O", 0.5126, 0.6487, 0.5104], ["O", 0.8632, 0.53, 0.8844], ["Ga", 0.869, 0.168, 0.5409], ["O", 0.0972, 0.9619, 0.5901], ["N", 0.1749, 0.2552, 0.7096], ["Mg", 0.869, 0.8728, 0.9318], ["O", 0.8363, 0.2514, 0.902], ["O", 0.5139, 0.0972, 0.8617], ["O", 0.5044, 0.9634, 0.6549], ["Ga", 0.204, 0.506, 0.9012], ["O", 0.5774, 0.0317, 0.5467], ["Mg", 0.6357, 0.2742, 0.6648], ["Mg", 0.8588, 0.6392, 0.5398], ["O", 0.7341, 0.5817, 0.7329], ["O", 0.8604, 0.075, 0.7485], ["Mg", 0.0349, 0.6724, 0.7497], ["Ga", 0.656, 0.675, 0.6947], ["O", 0.9643, 0.2989, 0.5195], ["Ga", 0.6521, 0.6288, 0.4783], ["O", 0.7506, 0.7663, 0.4676], ["O", 0.0032, 0.3385, 0.9631], ["O", 0.9559, 0.7993, 0.7153], ["O", 0.4178, 0.6404, 0.8037], ["Mg", 0.2369, 0.9576, 0.4726], ["Ga", 0.4447, 0.1268, 0.6455], ["Ga", 0.2534, 0.4449, 0.5696], ["O", 0.0846, 0.1471, 0.8701], ["O", 0.132, 0.6192, 0.4278], ["O", 0.3131, 0.1519, 0.767], ["O", 0.2352, 0.7497, 0.5504], ["Ga", 0.917, 0.1145, 0.8848], ["O", 0.5852, 0.6224, 0.8905], ["O", 0.6004, 0.3778, 0.8849], ["Ga", 0.1711, 0.1307, 0.6717], ["Ga", 0.3105, 0.7273, 0.5986], ["Ga", 0.0321, 0.4261, 0.7819], ["O", 0.3169, 0.3033, 0.8612], ["O", 0.1367, 0.6294, 0.988], ["O", 0.6246, 0.1288, 0.4289]]}, "structure_after_r2scan": {"lattice_angstrom": [[10.88, 0.0, 0.0], [0.0, 10.88, 0.0], [0.0, 0.0, 32.814]], "sites_fractional": [["Si", 0.021, 0.0045, 0.4185], ["Si", 0.2278, 0.2316, 0.4139], ["Si", 0.0294, 0.5234, 0.4148], ["Si", 0.2338, 0.7316, 0.4144], ["Si", 0.5115, 0.0341, 0.4168], ["Si", 0.7279, 0.2283, 0.414], ["Si", 0.5223, 0.5045, 0.4102], ["Si", 0.7782, 0.7933, 0.4171], ["Si", 0.1223, 0.3752, 0.3729], ["Si", 0.3774, 0.1353, 0.3727], ["Si", 0.128, 0.8748, 0.3734], ["Si", 0.3764, 0.6222, 0.3742], ["Si", 0.6319, 0.3699, 0.37], ["Si", 0.8825, 0.1245, 0.3773], ["Si", 0.6207, 0.8819, 0.3775], ["Si", 0.8766, 0.6341, 0.3778], ["Si", 0.9967, 0.2497, 0.3321], ["Si", 0.2529, 0.0018, 0.3322], ["Si", 0.0011, 0.7504, 0.3321], ["Si", 0.2515, 0.499, 0.3318], ["Si", 0.5014, 0.2526, 0.3298], ["Si", 0.7519, 0.0018, 0.3337], ["Si", 0.5015, 0.752, 0.3334], ["Si", 0.7564, 0.505, 0.3326], ["Si", 0.125, 0.125, 0.2901], ["Si", 0.375, 0.375, 0.2901], ["Si", 0.125, 0.625, 0.2901], ["Si", 0.375, 0.875, 0.2901], ["Si", 0.625, 0.125, 0.2901], ["Si", 0.875, 0.375, 0.2901], ["Si", 0.625, 0.625, 0.2901], ["Si", 0.875, 0.875, 0.2901], ["Si", 0.0, 0.0, 0.2487], ["Si", 0.25, 0.25, 0.2487], ["Si", 0.0, 0.5, 0.2487], ["Si", 0.25, 0.75, 0.2487], ["Si", 0.5, 0.0, 0.2487], ["Si", 0.75, 0.25, 0.2487], ["Si", 0.5, 0.5, 0.2487], ["Si", 0.75, 0.75, 0.2487], ["Si", 0.125, 0.375, 0.2072], ["Si", 0.375, 0.125, 0.2072], ["Si", 0.125, 0.875, 0.2072], ["Si", 0.375, 0.625, 0.2072], ["Si", 0.625, 0.375, 0.2072], ["Si", 0.875, 0.125, 0.2072], ["Si", 0.625, 0.875, 0.2072], ["Si", 0.875, 0.625, 0.2072], ["Si", 0.0, 0.25, 0.1658], ["Si", 0.25, 0.0, 0.1658], ["Si", 0.0, 0.75, 0.1658], ["Si", 0.25, 0.5, 0.1658], ["Si", 0.5, 0.25, 0.1658], ["Si", 0.75, 0.0, 0.1658], ["Si", 0.5, 0.75, 0.1658], ["Si", 0.75, 0.5, 0.1658], ["Si", 0.125, 0.125, 0.1243], ["Si", 0.375, 0.375, 0.1243], ["Si", 0.125, 0.625, 0.1243], ["Si", 0.375, 0.875, 0.1243], ["Si", 0.625, 0.125, 0.1243], ["Si", 0.875, 0.375, 0.1243], ["Si", 0.625, 0.625, 0.1243], ["Si", 0.875, 0.875, 0.1243], ["Si", 0.9911, 0.0053, 0.0826], ["Si", 0.257, 0.2455, 0.0817], ["Si", 0.0018, 0.4963, 0.0827], ["Si", 0.2508, 0.7523, 0.0822], ["Si", 0.4939, 0.9996, 0.0822], ["Si", 0.7471, 0.2525, 0.0809], ["Si", 0.4965, 0.5015, 0.0824], ["Si", 0.7541, 0.7482, 0.0824], ["Si", 0.1362, 0.3769, 0.0421], ["Si", 0.3661, 0.1119, 0.0353], ["Si", 0.1106, 0.8714, 0.0439], ["Si", 0.3794, 0.6305, 0.039], ["Si", 0.6085, 0.3697, 0.0398], ["Si", 0.8731, 0.1316, 0.0371], ["Si", 0.6264, 0.878, 0.0435], ["Si", 0.8696, 0.6106, 0.0399], ["Si", 0.0271, 0.2456, 0.9999], ["Si", 0.2002, 0.0091, 0.9984], ["Si", 0.0148, 0.7207, 0.0027], ["Si", 0.2341, 0.5245, 0.9989], ["Si", 0.5008, 0.2301, 0.9938], ["Si", 0.7146, 0.0268, 0.0001], ["Si", 0.5354, 0.7312, 0.0005], ["Si", 0.7236, 0.5032, 0.9984], ["Mg", 0.1234, 0.7969, 0.9232], ["O", 0.9803, 0.1751, 0.5856], ["Ga", 0.9115, 0.3936, 0.9189], ["O", 0.6796, 0.8531, 0.7048], ["O", 0.3301, 0.9265, 0.811], ["Mg", 0.1824, 0.1189, 0.5704], ["O", 0.2645, 0.1193, 0.6299], ["O", 0.0463, 0.9732, 0.4693], ["O", 0.4979, 0.7934, 0.9572], ["Ga", 0.6088, 0.8847, 0.7573], ["O", 0.6935, 0.3259, 0.7345], ["Ga", 0.6927, 0.1483, 0.7385], ["Ga", 0.1375, 0.296, 0.8482], ["O", 0.7674, 0.5331, 0.5028], ["Ga", 0.5935, 0.7923, 0.9122], ["Ga", 0.7467, 0.5203, 0.6206], ["O", 0.5925, 0.5292, 0.5958], ["Ga", 0.6232, 0.3776, 0.7865], ["Mg", 0.7671, 0.6367, 0.7878], ["O", 0.1664, 0.7495, 0.7754], ["Ga", 0.6371, 0.1078, 0.8293], ["O", 0.9747, 0.992, 0.9166], ["Ga", 0.1202, 0.8761, 0.6429], ["O", 0.8771, 0.5205, 0.587], ["Ga", 0.9042, 0.8944, 0.4886], ["O", 0.7178, 0.2456, 0.807], ["O", 0.9736, 0.7682, 0.958], ["O", 0.9675, 0.7722, 0.5228], ["O", 0.7234, 0.751, 0.5571], ["Ga", 0.0648, 0.3843, 0.6913], ["N", 0.4291, 0.8659, 0.7401], ["O", 0.95, 0.7933, 0.8361], ["O", 0.2548, 0.2922, 0.4603], ["Ga", 0.0744, 0.8059, 0.5634], ["N", 0.5828, 0.0533, 0.7735], ["O", 0.7588, 0.6609, 0.6518], ["N", 0.9725, 0.4757, 0.7272], ["O", 0.0939, 0.5266, 0.5631], ["Mg", 0.8743, 0.7906, 0.6581], ["O", 0.2786, 0.8157, 0.6478], ["O", 0.5347, 0.2197, 0.6141], ["O", 0.3207, 0.5574, 0.6077], ["Mg", 0.349, 0.4477, 0.8209], ["O", 0.0001, 0.4585, 0.4595], ["O", 0.7068, 0.8056, 0.7954], ["O", 0.1034, 0.6508, 0.8894], ["O", 0.6216, 0.6102, 0.4241], ["Ga", 0.8546, 0.4013, 0.4842], ["Mg", 0.939, 0.036, 0.6174], ["O", 0.486, 0.4371, 0.4526], ["N", 0.8068, 0.0476, 0.8413], ["O", 0.2004, 0.9323, 0.9554], ["Ga", 0.3914, 0.3591, 0.4882], ["O", 0.2782, 0.7886, 0.4585], ["O", 0.6783, 0.5114, 0.815], ["O", 0.4642, 0.8314, 0.8753], ["O", 0.4537, 0.2337, 0.6901], ["O", 0.4757, 0.746, 0.5969], ["Ga", 0.4386, 0.6715, 0.8584], ["O", 0.7617, 0.4319, 0.956], ["O", 0.7386, 0.2565, 0.5564], ["Ga", 0.9721, 0.9651, 0.7274], ["Mg", 0.0119, 0.353, 0.5783], ["O", 0.3441, 0.5415, 0.877], ["O", 0.3014, 0.4869, 0.5133], ["Ga", 0.1296, 0.1685, 0.7642], ["O", 0.2757, 0.0401, 0.525], ["Mg", 0.3282, 0.6715, 0.5017], ["Ga", 0.3558, 0.9591, 0.8669], ["O", 0.744, 0.8181, 0.8891], ["Mg", 0.7102, 0.9282, 0.5626], ["Ga", 0.5801, 0.6729, 0.5602], ["N", 0.0271, 0.7431, 0.6195], ["O", 0.63, 0.1474, 0.9847], ["O", 0.151, 0.1053, 0.4249], ["O", 0.9458, 0.5756, 0.8012], ["O", 0.8813, 0.903, 0.429], ["N", 0.471, 0.2841, 0.946], ["Ga", 0.8008, 0.8737, 0.8391], ["Mg", 0.3667, 0.2889, 0.7373], ["O", 0.7836, 0.9388, 0.6245], ["O", 0.2804, 0.4903, 0.9518], ["O", 0.4315, 0.0096, 0.4593], ["Mg", 0.6656, 0.285, 0.9309], ["Ga", 0.4354, 0.0679, 0.513], ["O", 0.1188, 0.1321, 0.9837], ["O", 0.7305, 0.9517, 0.9588], ["Ga", 0.6625, 0.9737, 0.6627], ["O", 0.1854, 0.8974, 0.8741], ["Mg", 0.1166, 0.8785, 0.8171], ["Ga", 0.6862, 0.5062, 0.8713], ["Ga", 0.4102, 0.2133, 0.8962], ["O", 0.4668, 0.2414, 0.5201], ["O", 0.7754, 0.2872, 0.4561], ["N", 0.0415, 0.0047, 0.6732], ["Ga", 0.144, 0.0365, 0.909], ["O", 0.067, 0.4093, 0.8856], ["Ga", 0.0266, 0.5746, 0.6126], ["Ga", 0.8018, 0.4484, 0.713], ["Mg", 0.4543, 0.4607, 0.9208], ["O", 0.7453, 0.4058, 0.661], ["N", 0.0152, 0.2565, 0.7987], ["O", 0.6966, 0.1244, 0.6829], ["Ga", 0.3313, 0.7705, 0.778], ["O", 0.4598, 0.3727, 0.7796], ["O", 0.0589, 0.4246, 0.6381], ["O", 0.1896, 0.3032, 0.5578], ["Ga", 0.586, 0.202, 0.5613], ["Mg", 0.1245, 0.3662, 0.4978], ["Ga", 0.4045, 0.0231, 0.7708], ["Ga", 0.475, 0.5937, 0.6313], ["Ga", 0.8756, 0.1557, 0.8004], ["Ga", 0.9694, 0.6293, 0.8561], ["O", 0.3105, 0.0789, 0.9038], ["Ga", 0.4217, 0.8269, 0.683], ["O", 0.63, 0.6185, 0.9856], ["O", 0.0752, 0.0055, 0.7704], ["O", 0.1787, 0.4254, 0.8033], ["N", 0.4848, 0.6629, 0.6819], ["O", 0.8404, 0.0066, 0.5275], ["O", 0.5136, 0.6583, 0.5096], ["O", 0.8517, 0.532, 0.8846], ["Ga", 0.8723, 0.1711, 0.5398], ["O", 0.0946, 0.9563, 0.5903], ["N", 0.156, 0.2534, 0.7108], ["Mg", 0.8573, 0.8713, 0.933], ["O", 0.8254, 0.2524, 0.9027], ["O", 0.5037, 0.1011, 0.8619], ["O", 0.4922, 0.9699, 0.6557], ["Ga", 0.1924, 0.5125, 0.9028], ["O", 0.5647, 0.0329, 0.5483], ["Mg", 0.6177, 0.2792, 0.6663], ["Mg", 0.8564, 0.6408, 0.5403], ["O", 0.7244, 0.5867, 0.7335], ["O", 0.8494, 0.0797, 0.7487], ["Mg", 0.0226, 0.6758, 0.7513], ["Ga", 0.6501, 0.6802, 0.6945], ["O", 0.957, 0.3086, 0.5184], ["Ga", 0.6524, 0.6335, 0.4773], ["O", 0.7526, 0.7717, 0.4674], ["O", 0.9984, 0.3362, 0.9624], ["O", 0.9431, 0.8017, 0.7162], ["O", 0.4071, 0.6445, 0.8051], ["Mg", 0.2332, 0.9691, 0.471], ["Ga", 0.4264, 0.1321, 0.6463], ["Ga", 0.2488, 0.4595, 0.5668], ["O", 0.0733, 0.1536, 0.8728], ["O", 0.1347, 0.6239, 0.428], ["O", 0.2996, 0.1515, 0.7679], ["O", 0.2341, 0.7539, 0.5497], ["Ga", 0.9063, 0.1151, 0.8863], ["O", 0.5742, 0.6261, 0.8914], ["O", 0.5891, 0.3804, 0.8856], ["Ga", 0.1555, 0.1332, 0.6715], ["Ga", 0.3088, 0.7361, 0.5979], ["Ga", 0.0211, 0.4266, 0.7826], ["O", 0.3063, 0.3068, 0.8623], ["O", 0.13, 0.6301, 0.9883], ["O", 0.6224, 0.1291, 0.4293]]}, "definitions": "The barrier for holes is the channel's valence edge less the insulator's, and that for electrons is the insulator's conduction edge less the channel's. By our own rule, the glass's valence edge passes over one filled level for every 20 anions, which in oxides usually puts it 0.2 to 0.7 eV under the highest, and with nitrogen can put it further. Its conduction edge passes over up to as many empty levels that are spread over fewer than ten atoms.", "run_times": ["r²SCAN and HSE06 on the channel's crystal in our DFT code (8 atoms): 26 s on 16 vCPUs (Intel Xeon).", "melt, quench and vibrations of the glass with PET-MAD, 6 runs (128 atoms): 2,929 to 4,520 s each on 4 vCPUs (AMD EPYC).", "r²SCAN relaxation of the glass in our DFT code, 6 runs (128 atoms): 107 to 373 s each on 16 vCPUs (AMD EPYC, Intel Xeon).", "levels of the glass in our DFT code, once with HSE06 and twice with dielectric-dependent PBE0, 6 runs (128 atoms): 424 to 734 s each on 16 vCPUs (AMD EPYC, Intel Xeon).", "melt and quench of the insulator on the channel with PET-MAD, 10 runs (247 atoms): 825 to 1,395 s each on 16 vCPUs (AMD EPYC, Intel Xeon).", "r²SCAN relaxation of the stack in our DFT code, 10 runs (247 atoms): 130 to 752 s each on 16 vCPUs (AMD EPYC, Intel Xeon)."]}